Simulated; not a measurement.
{"material": "amorphous Hf₆₂Y₃₈ oxynitride with 41% N", "nominal_atomic_percent": {"Hf": 24.78, "N": 24.61, "O": 35.42, "Y": 15.19}, "how_its_cells_were_made": "The learned potential PET-MAD-S 1.6 cooled 6 melts of about 100 atoms (starting temperature 4400 to 4500 K) at 98 to 890 K/ps, with its pressure corrected to DFT's, to 45% of their starting temperature, and then to 300 K in a few ps. VASP, in r²SCAN+rVV10 without spin, then relaxed each glass's atoms and volume at 0 K. Springs kept the hot anions from pairing. So fast a quench leaves more disorder than a real glass has, and the composition may really crystallise or unmix.", "cell": "Number 2 of 6. One cell's values scatter about the glass's.", "atoms_in_the_cell": {"Hf": 24, "N": 24, "O": 36, "Y": 16}, "structure": {"method": "A learned potential's quench, last relaxed in r²SCAN+rVV10 by our DFT code.", "cubic_cell_side_angstrom": 11.239, "positions_angstrom": {"Hf": [[10.27, 11.19, 9.12], [4.26, 0.87, 2.09], [10.59, 2.9, 11.16], [2.57, 10.3, 8.06], [3.84, 0.05, 5.3], [5.01, 7.43, 2.08], [5.14, 5.98, 4.73], [9.43, 2.98, 5.7], [7.75, 8.77, 0.32], [2.07, 9.49, 2.65], [4.77, 1.94, 10.06], [2.5, 8.18, 5.48], [2.17, 6.33, 2.62], [9.61, 7.97, 9.26], [10.08, 10.45, 1.38], [6.31, 2.83, 5.06], [10.64, 8.16, 3.35], [10.75, 6.46, 0.85], [5.67, 4.19, 1.78], [8.29, 2.29, 8.38], [0.06, 5.29, 4.69], [7.63, 5.23, 7.45], [1.95, 7.3, 10.52], [7.04, 10.51, 8.8]], "N": [[4.73, 4.19, 5.56], [5.9, 5.72, 8.4], [7.33, 3.25, 1.06], [3.42, 7.93, 3.38], [2.96, 5.95, 9.46], [1.5, 5.69, 0.74], [7.5, 3.24, 6.7], [9.63, 5.01, 5.93], [10.11, 6.07, 3.14], [5.9, 8.92, 9.49], [4.16, 5.37, 2.87], [0.92, 7.19, 4.61], [2.97, 10.68, 1.33], [0.98, 7.97, 1.8], [0.09, 10.47, 2.94], [9.84, 4.59, 0.67], [8.59, 10.01, 10.09], [10.31, 2.22, 7.34], [8.76, 4.22, 8.99], [8.93, 8.74, 4.38], [6.65, 1.33, 9.38], [6.03, 9.01, 1.37], [11.14, 6.93, 9.99], [9.57, 8.41, 1.36]], "O": [[11.12, 10.87, 10.98], [6.24, 6.06, 1.01], [5.54, 0.58, 0.54], [9.82, 1.64, 1.56], [8.65, 0.23, 7.76], [2.34, 10.0, 4.63], [9.08, 6.8, 7.83], [5.35, 1.28, 5.72], [0.61, 3.46, 9.61], [9.41, 1.61, 10.1], [2.73, 1.37, 3.67], [6.9, 4.71, 3.64], [3.77, 0.26, 9.56], [3.75, 7.61, 0.44], [4.16, 9.76, 6.68], [3.42, 2.99, 8.85], [1.56, 4.59, 3.51], [1.02, 2.32, 0.87], [8.09, 10.68, 1.71], [6.28, 7.54, 3.7], [10.74, 3.08, 4.11], [3.96, 6.86, 6.18], [7.2, 9.43, 7.03], [3.45, 2.05, 0.45], [4.85, 4.09, 11.07], [2.47, 9.26, 9.86], [2.57, 0.74, 6.7], [8.23, 7.11, 10.54], [1.42, 4.41, 6.73], [6.77, 6.48, 6.0], [1.68, 8.82, 7.16], [5.08, 2.61, 3.01], [10.39, 9.45, 8.07], [1.04, 0.34, 8.79], [5.04, 10.91, 3.56], [8.11, 2.2, 4.25]], "Y": [[3.69, 4.87, 7.57], [9.15, 9.77, 6.31], [5.64, 7.96, 7.41], [10.79, 5.03, 8.2], [7.66, 1.19, 0.39], [3.28, 3.48, 4.08], [5.03, 6.28, 10.29], [4.47, 9.72, 11.01], [7.9, 4.95, 10.86], [1.34, 2.32, 7.67], [8.21, 6.54, 4.38], [2.47, 4.02, 10.86], [6.91, 9.71, 3.32], [8.89, 3.62, 2.62], [1.91, 0.48, 10.95], [0.54, 1.53, 2.91]]}}, "density": {"method": "The volume that VASP's r²SCAN+rVV10 gave after the learned potential's quench.", "known_error": "It was 4% from the measured density (root mean square) in 45 oxide glasses and dense films.", "g_per_cm3": 7.74}, "thermal_conductivity": {"method": "Calculated by the harmonic theory of Allen and Feldman, in r²SCAN+rVV10 without spin, by our plane-wave PAW DFT code. That relaxed the cell's atoms again at its volume, to 0.003 eV/Å, and found its force constants by perturbation theory, at 500 eV and Γ. They were interpolated to 4×4×4 wavevectors, with the long-ranged forces of the Born charges. A mode's diffusivity sums its couplings to the others by the heat flux, and we gave that sum's delta function a Gaussian's standard deviation of 1 meV, which is four spacings of the lower half of the modes. The modes have Bose–Einstein statistics, and the structure is frozen at every temperature. Anharmonicity, the long free paths of sound waves, any electrons' heat and a film's interfaces are left out.", "known_error": "It usually reads low, and it failed its check on films. For about 55 bulk oxide glasses at room temperature, it gave a median 0.8 of the measured value, and 0.65 to 1.1 for eight in ten. About a quarter of those were measured as diffusivities, which we multiplied by our own heat capacities. For 19 oxide and nitride films the median was 0.8 too, but that range was 0.5 to 1.6, and it predicted the changes between one laboratory's films no better than assuming none. In–Zn and In–Ga–Zn oxides read 0.45 to 0.75, and no oxide of Hf or Zr could be checked. Other temperatures are nearly unchecked, and the cold values can be much lower still, as Si₃N₄'s was at 100 K.", "cautions": ["Some of these results are doubtful; see the notes after them."], "at_300_k_w_per_m_k": 0.76, "along_x_y_and_z_at_300_k_w_per_m_k": [0.801, 0.753, 0.725], "by_temperature_w_per_m_k": {"100 K": 0.388, "150 K": 0.526, "200 K": 0.63, "250 K": 0.705, "300 K": 0.76, "400 K": 0.827, "500 K": 0.865, "600 K": 0.887}, "notes_on_the_results": {"cautions": ["In this cell, some interpolated modes away from Γ are imaginary, and are left out."]}}, "dielectric_response": {"method": "Perturbation theory in r²SCAN+rVV10 by our DFT code, on a shifted 2×2×2 mesh, with the ions' part from the harmonic modes at Γ. One soft mode can dominate that part in a cell.", "known_error": "These weren't themselves checked against measurements. In 356 oxide cells both constants were a median 2% above those of a method in VASP, whose static constant erred by about 25% against measured oxides. That one was 1.6 to 1.8 times too high for five of nine films with much La or Zr, and only 0.4 to 0.6 of the four highest measured constants, those of Nb₂O₅, SrTa₂O₆, LaLuO₃ and a bismuth borate.", "electronic_dielectric_constant": 5.2, "static_dielectric_constant": 28.5, "mean_born_charges_e": {"Hf": 4.63, "N": -3.21, "O": -2.62, "Y": 3.77}}, "notes_on_the_results": {"remarks": ["3 of the 6 melts showed Bragg peaks at first, and ended amorphous only when cooled again, faster."]}, "run_times": ["r²SCAN+rVV10 relaxation, perturbation theory with a field and Allen–Feldman sums in our DFT code (100 atoms): 1,007 s on 16 vCPUs (AMD EPYC)."]}